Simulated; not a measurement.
{"series": "A metal's adatom takes a ligand from the terrace and desorbs (the metal and its face: Ru on RuAl(110); the element that it takes: F; the atoms of that element that it already has: 3; its other ligands, which are O atoms: 0)", "what_changes": "the atoms of that element on the cell's terrace", "about": "These values are gathered from the members' own records, and the series may have further members that aren't given here. A pair of members is compared in the methods that have both. The methods disagree on it if two put it in opposite orders, each by more than any stated margin, and it's otherwise too close to tell if one is within that margin. Signs are counted likewise. A percentage is null where the mean size is within the margin. Agreement between methods doesn't show that they're right.", "quantities": [{"quantity": "the barrier to the ligand's uptake, from the lowest earlier minimum, in eV", "methods_and_checks": ["Plane-wave PAW DFT on slabs in the DFT code, with no zero-point terms. A learned potential proposed the structures, r²SCAN+rVV10 converged them, and any other method is a single point on those. This sort of step hasn't been checked against measurements. In a related check of 14 measured bonds of H, O, Cl and I atoms to metals, r²SCAN+rVV10 overbound by a mean 12% (28% in the four with a halogen), where RPBE erred by 5%. RPBE has no dispersion term, so can put a state that dispersion binds, as it does a large adsorbed molecule, far too high. The methods' agreement is therefore also counted without it. Each member's path starts from just one arrangement. So a difference of several tenths of an eV, or as much as a barrier itself, may only reflect the side from which the ligand comes, or a missed path."], "members": [{"member": "1", "note": "Its own record lists a doubt. The barrier counts from before a move of 1.6 Å to the path's start, whose own saddle wasn't located. Its path ends 0.59 eV above the lowest adsorbed product found. ", "r²SCAN+rVV10": 1.23, "rev-vdW-DF2": 1.15, "RPBE": 1.04}, {"member": "4", "note": "Its own record lists a doubt. Its path ends 0.89 eV above the lowest adsorbed product found.", "r²SCAN+rVV10": 1.11, "rev-vdW-DF2": 1.08, "RPBE": 1.14}, {"member": "9", "note": "The terrace also rebuilds, with Al57 and Al60 moving by over 1.1 Å, and the path's values include that."}], "agreement": {"margin": 0.03, "all methods but RPBE": {"on_each_member's_sign": {"agree": 2, "disagree": 0}, "on_each_pair's_order": {"agree": 1, "disagree": 0}}, "all methods": {"on_each_member's_sign": {"agree": 2, "disagree": 0}, "on_each_pair's_order": {"agree": 0, "disagree": 1}}, "rev-vdW-DF2 against r²SCAN+rVV10": {"on_each_member's_sign": {"agree": 2, "disagree": 0}, "on_each_pair's_order": {"agree": 1, "disagree": 0}, "mean_difference": -0.055, "mean_absolute_difference_as_percent_of_the_mean_size": 4.7, "mean_absolute_difference_in_changes_between_members_as_percent_of_their_mean_size": 41.7}, "RPBE against r²SCAN+rVV10": {"on_each_member's_sign": {"agree": 2, "disagree": 0}, "on_each_pair's_order": {"agree": 0, "disagree": 1}, "mean_difference": -0.08, "mean_absolute_difference_as_percent_of_the_mean_size": 9.4, "mean_absolute_difference_in_changes_between_members_as_percent_of_their_mean_size": 183.3}}}, {"quantity": "the reaction energy of the ligand's uptake, to the lowest adsorbed product found, in eV", "methods_and_checks": ["Plane-wave PAW DFT on slabs in the DFT code, with no zero-point terms. A learned potential proposed the structures, r²SCAN+rVV10 converged them, and any other method is a single point on those. This sort of step hasn't been checked against measurements. In a related check of 14 measured bonds of H, O, Cl and I atoms to metals, r²SCAN+rVV10 overbound by a mean 12% (28% in the four with a halogen), where RPBE erred by 5%. RPBE has no dispersion term, so can put a state that dispersion binds, as it does a large adsorbed molecule, far too high. The methods' agreement is therefore also counted without it."], "members": [{"member": "1", "note": "Its own record lists a doubt.", "r²SCAN+rVV10": 0.48, "rev-vdW-DF2": 0.54, "RPBE": 0.62}, {"member": "4", "note": "Its own record lists a doubt.", "r²SCAN+rVV10": 0.15, "rev-vdW-DF2": 0.09, "RPBE": 0.09}, {"member": "9", "note": "Its own record lists a doubt.", "r²SCAN+rVV10": -0.18, "rev-vdW-DF2": 0.02, "RPBE": -0.06}], "agreement": {"margin": 0.03, "all methods but RPBE": {"on_each_member's_sign": {"agree": 2, "disagree": 0, "too_close_to_tell": 1}, "on_each_pair's_order": {"agree": 3, "disagree": 0}}, "all methods": {"on_each_member's_sign": {"agree": 2, "disagree": 0, "too_close_to_tell": 1}, "on_each_pair's_order": {"agree": 3, "disagree": 0}}, "rev-vdW-DF2 against r²SCAN+rVV10": {"on_each_member's_sign": {"agree": 2, "disagree": 0, "too_close_to_tell": 1}, "on_each_pair's_order": {"agree": 3, "disagree": 0}, "mean_difference": 0.0667, "mean_absolute_difference_as_percent_of_the_mean_size": 39.5, "mean_absolute_difference_in_changes_between_members_as_percent_of_their_mean_size": 39.4}, "RPBE against r²SCAN+rVV10": {"on_each_member's_sign": {"agree": 3, "disagree": 0}, "on_each_pair's_order": {"agree": 3, "disagree": 0}, "mean_difference": 0.0667, "mean_absolute_difference_as_percent_of_the_mean_size": 39.5, "mean_absolute_difference_in_changes_between_members_as_percent_of_their_mean_size": 30.3}}}, {"quantity": "the desorption energy of the lowest adsorbed product found, in eV", "methods_and_checks": ["Plane-wave PAW DFT on slabs in the DFT code, with no zero-point terms. A learned potential proposed the structures, r²SCAN+rVV10 converged them, and any other method is a single point on those. This sort of step hasn't been checked against measurements. In a related check of 14 measured bonds of H, O, Cl and I atoms to metals, r²SCAN+rVV10 overbound by a mean 12% (28% in the four with a halogen), where RPBE erred by 5%. RPBE has no dispersion term, so can put a state that dispersion binds, as it does a large adsorbed molecule, far too high. The methods' agreement is therefore also counted without it."], "members": [{"member": "1", "note": "Its own record lists a doubt.", "r²SCAN+rVV10": 5.21, "rev-vdW-DF2": 5.17, "RPBE": 3.49}, {"member": "4", "note": "Its own record lists a doubt.", "r²SCAN+rVV10": 5.58, "rev-vdW-DF2": 5.57, "RPBE": 3.89}, {"member": "9", "note": "Its own record lists a doubt.", "r²SCAN+rVV10": 5.1, "rev-vdW-DF2": 4.72, "RPBE": 2.89}], "agreement": {"margin": 0.03, "all methods but RPBE": {"on_each_member's_sign": {"agree": 3, "disagree": 0}, "on_each_pair's_order": {"agree": 3, "disagree": 0}}, "all methods": {"on_each_member's_sign": {"agree": 3, "disagree": 0}, "on_each_pair's_order": {"agree": 3, "disagree": 0}}, "rev-vdW-DF2 against r²SCAN+rVV10": {"on_each_member's_sign": {"agree": 3, "disagree": 0}, "on_each_pair's_order": {"agree": 3, "disagree": 0}, "mean_difference": -0.143, "mean_absolute_difference_as_percent_of_the_mean_size": 2.7, "mean_absolute_difference_in_changes_between_members_as_percent_of_their_mean_size": 77.1}, "RPBE against r²SCAN+rVV10": {"on_each_member's_sign": {"agree": 3, "disagree": 0}, "on_each_pair's_order": {"agree": 3, "disagree": 0}, "mean_difference": -1.87, "mean_absolute_difference_as_percent_of_the_mean_size": 35.4, "mean_absolute_difference_in_changes_between_members_as_percent_of_their_mean_size": 108.3}}}, {"quantity": "the reaction energy, to the product in the gas, in eV", "methods_and_checks": ["Plane-wave PAW DFT on slabs in the DFT code, with no zero-point terms. A learned potential proposed the structures, r²SCAN+rVV10 converged them, and any other method is a single point on those. This sort of step hasn't been checked against measurements. In a related check of 14 measured bonds of H, O, Cl and I atoms to metals, r²SCAN+rVV10 overbound by a mean 12% (28% in the four with a halogen), where RPBE erred by 5%. RPBE has no dispersion term, so can put a state that dispersion binds, as it does a large adsorbed molecule, far too high. The methods' agreement is therefore also counted without it."], "members": [{"member": "1", "note": "Its own record lists a doubt.", "r²SCAN+rVV10": 5.69, "rev-vdW-DF2": 5.72, "RPBE": 4.12}, {"member": "4", "note": "Its own record lists a doubt.", "r²SCAN+rVV10": 5.73, "rev-vdW-DF2": 5.66, "RPBE": 3.98}, {"member": "9", "note": "Its own record lists a doubt.", "r²SCAN+rVV10": 4.92, "rev-vdW-DF2": 4.74, "RPBE": 2.82}], "agreement": {"margin": 0.03, "all methods but RPBE": {"on_each_member's_sign": {"agree": 3, "disagree": 0}, "on_each_pair's_order": {"agree": 2, "disagree": 1}}, "all methods": {"on_each_member's_sign": {"agree": 3, "disagree": 0}, "on_each_pair's_order": {"agree": 2, "disagree": 1}}, "rev-vdW-DF2 against r²SCAN+rVV10": {"on_each_member's_sign": {"agree": 3, "disagree": 0}, "on_each_pair's_order": {"agree": 2, "disagree": 1}, "mean_difference": -0.0733, "mean_absolute_difference_as_percent_of_the_mean_size": 1.7, "mean_absolute_difference_in_changes_between_members_as_percent_of_their_mean_size": 25.9}, "RPBE against r²SCAN+rVV10": {"on_each_member's_sign": {"agree": 3, "disagree": 0}, "on_each_pair's_order": {"agree": 2, "disagree": 1}, "mean_difference": -1.81, "mean_absolute_difference_as_percent_of_the_mean_size": 33.2, "mean_absolute_difference_in_changes_between_members_as_percent_of_their_mean_size": 65.4}}}]}